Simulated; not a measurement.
{"formula": "AgIn3P2Te2", "space_group": "P-4m2", "property": "point defect", "of": {"defect": "interstitial H"}, "method": {"name": "HSE06 supercell at one k-point, with the atoms held where r²SCAN+rVV10 left them after a search in PBEsol, and corrected for its size", "program": "VASP 6.6.1, with our DFT code for the band gap and the permittivities, and pydefect 0.10.1 for the correction", "known_error": "Hydrogen's levels were 0.09 eV from measured ones on average in eight semiconductors."}, "notes": ["Charges from +1 to −1 were calculated, in a supercell of 48 atoms whose images lie 9.6 Å apart. There, at one mean-value k-point, away from Γ, VASP relaxed twelve defect structures with PBEsol, and then, with r²SCAN+rVV10, the best at each charge that the defect held. A relaxation stops, often at its first step in the second functional, once it is predicted to gain under 4 meV more in the first or 8 meV in the second, and that gain is counted. One that runs out of steps may have up to 50 meV left. The size correction (after Kumagai and Oba) uses a static permittivity of 11.1 to 11.6 by axis, from our DFT code's perturbation theory with r²SCAN. That functional gives this crystal a direct gap of only 0.35 eV, so the permittivity is a rough one, from a coarse k-mesh that avoids the points of high symmetry.", "Only its likeliest places were calculated, so a lower one may have been missed. Only the nearest neighbours are listed, so longer bonds may be left out.", "A shallow level's depth isn't the hybrid's own, since the model takes its mass and permittivity from the study in r²SCAN.", "The remaining notes are on the crystal's structure and ground state.", "The ground state's two gaps alone don't show whether spin–orbit coupling has inverted the bands.", "r²SCAN+rVV10 puts Cu's and Ag's filled d levels too high, so such a compound's gap is typically 0.6 to 1.1 eV too narrow, and can close.", "With spin–orbit coupling a gap in r²SCAN+rVV10 is usually too narrow, unless the bands are inverted, so it needn't be nearer the real one than the gap without."], "structure": {"cell": {"a": 4.301, "c": 12.629}, "sites": [["Ag", "1a", 0, 0, 0], ["In", "1d", 0, 0, 0.5], ["In", "2f", 0.5, 0.5, 0.2755], ["P", "2g", 0, 0.5, 0.3877], ["Te", "2g", 0, 0.5, 0.8642]], "relaxed_in": "r²SCAN+rVV10", "starting_structure": "a calculated one, made by putting other elements into a structure from the Materials Project or the Crystallography Open Database and relaxing it with the learned potential PET-OMat"}, "values": {"host_band_gap_eV": 0.72, "stable_charges": [1, 0], "transition_levels": [{"charges": "+1/0", "above_valence_band_eV": 0.72, "below_conduction_band_eV": 0.0, "kind": "shallow donor"}]}, "ground_state": {"method": "r²SCAN+rVV10", "program": "our DFT code", "energy_above_hull_meV_per_atom": 25, "magnetic_order": "none"}, "notes_on_the_results": {"notes": ["VASP then ran HSE06 on three of the defect's structures and on the perfect cell, with the atoms held. Those are the states that were stable in r²SCAN or might become so, and the hybrid hasn't tested any other charge. The valence-band top is the perfect cell's highest level, moved by r²SCAN's step from its k-point to the true top, and the gap of 0.7 eV is HSE06's by our DFT code. These values leave out spin–orbit coupling, which narrows the ground state's gap by 0.12 eV.", "As the Fermi level rises through the gap, the defect's charge goes from +1 to 0. (+1/0) is shallow: no deeper state of its electron was found, and a hydrogen-like model with a calculated band mass of 0.084 free-electron masses binds it by under 0.01 eV. No negative state was found to be stable in the gap (though −1 misses by only 0.01 eV).", "Counting from the valence-band top, the study from r²SCAN+rVV10's energies, in the same gap, has (+1/−1) at 0.57 eV.", "At a charge of +1, it has 1 P at 1.42 Å, and one In atom has moved 1.1 Å away from it."]}, "run_times": {"this_property": ["Our DFT code, r²SCAN single point, 2 runs (8 atoms): 6 s (36 k-points) and 9 s (144 k-points) on 4 vCPUs (AMD EPYC 9R45).", "Our DFT code, r²SCAN single point with band energies, 4 runs (8 atoms): from 10 s (100 k-points, bands at 3 k-points) to 29 s (100 k-points, bands at 78 k-points) on 4 vCPUs (Intel Xeon), summing to 65 s.", "Our DFT code, HSE06 single point with band energies (8 atoms, 147 k-points, bands at 4 k-points): 2.3 min on 16 vCPUs (AMD EPYC).", "Our DFT code, HSE06 single point (8 atoms, 147 k-points): 84 s on 16 vCPUs (Intel Xeon).", "Our DFT code, r²SCAN DFPT permittivity and Born charges with their ground state (8 atoms, 36 k-points): 3.2 min on 4 vCPUs (Intel Xeon 6975P-C).", "Our DFT code, r²SCAN DFPT Γ-point phonons with their ground state (8 atoms, 36 k-points): 26 min on 4 vCPUs (Intel Xeon Platinum 8375C).", "pydefect, finite-size charge corrections, 14 runs: 1 to 3 s each on 4 vCPUs, summing to 27 s.", "Its runs, timed or not, include those on the perfect crystal, and the semilocal search for the defect's structures."]}}